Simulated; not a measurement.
{"subject": "Diffusion of one Cu adatom on monolayer 1T-HfSe₂", "series": ["Adatoms on monolayer 1T-HfSe₂, in which the adatom changes", "Cu adatoms on free-standing monolayers, in which the monolayer changes"], "substrate": "The cell has Hf₁₆Se₃₂ and one adatom, in 15.02 × 15.02 Å at 60°, and is 18.6 Å high. The sheet is free-standing, with no atom held, and its unstrained r²SCAN+rVV10 lattice constant is 3.755 Å. The clean slab was relaxed in each semilocal method, also from one random shake, which found nothing lower by over 0.02 eV.", "method": {"r²SCAN+rVV10": "Plane-wave PAW in the DFT code, with a cutoff of 450 eV (the middle of a smooth one), 2 × 2 k-points centred on Γ, Gaussian smearing of 0.01 eV extrapolated to zero, and a dipole correction. Spin is collinear, with a free moment. Each site and saddle is converged to 0.03 eV/Å on DFT's own forces, and each saddle's DFT curvature along its path is negative or nearly zero, unless a doubt says otherwise. Forces had an SCF tolerance of 1e-6 eV an atom, which is looser than the default. Each energy had the default, and the program's search for lower electronic states.", "rev-vdW-DF2": "Converged in the same way at its own lattice constant (-0.1%), with a cutoff of 420 eV. Its points began at r²SCAN+rVV10's, and it had no search of its own for other sites or paths.", "PBEsol": "Converged in the same way at its own lattice constant (-1.2%), with a cutoff of 420 eV. Its points began at r²SCAN+rVV10's, and it had no search of its own for other sites or paths.", "HSE06+D3(BJ)": "Single points on r²SCAN+rVV10's structures, at 420 eV, with the search for lower electronic states. D3 has its published weights, under which its coefficients can jump along a path, so the barriers are HSE06's without it. Only each route's highest saddle was repeated.", "search": "The learned potential PET-MAD-S v1.6.0, corrected to this case's 13 r²SCAN+rVV10 points, proposed the structures. From 8 unlike places it found 2 sites and traced 2 paths between sites. Exchange with the surface's atoms isn't covered. Every energy here is DFT's, but which sites a saddle joins, and the stability of each point in other directions, rest on that corrected potential.", "left_out": "The energies have no zero-point or thermal part, and no spin–orbit coupling. The cell is neutral, and the surface has no defects but those named."}, "known_errors": ["Against 87 measured barriers on flat faces, mostly of metals, r²SCAN+rVV10's median error is 26% (0.08 eV), more often too high than too low, which misses our mark of 20%. Between cases that share an adatom or a substrate and differ by over 0.1 eV, it has the right order in 169 of 186 pairs, with a mean error of 47% of the mean difference. The measurements have errors too, and those of different laboratories sometimes differ severalfold. Only 9 of them aren't on metals (Ge(001), Si(001), TiO2(110), graphene), and there the median error is 31% (0.09 eV), or 26% in PBEsol.", "Against 26 measured adsorption energies of metal atoms, nearly all on metals, r²SCAN+rVV10's median error is 26% (0.53 eV; always guessing the measured median gives 15%), and it binds too strongly in 21. That misses our mark of 10%.", "A harder search from other starts, begun on another potential, was made for 10 random cases of this sort. It changed 1 of 8 barriers by over 0.03 eV (+0.03 eV), and 1 more had a value in only one of the searches. Rearranged structures are only met by chance, and it met one over 0.1 eV below the usual search's lowest in none of those cases. In one its lowest site was 0.4 eV (15%) higher.", "In 5 random cases on sheets, a wider cell changed barriers by a mean of 0.01 eV (2% of their mean size) and at most 0.02 eV, and adsorption energies by a mean of 0.03 eV (1% of their mean size) and at most 0.08 eV. In 1 case the larger cell gave no barrier."], "meanings": "An adsorption energy is from the clean slab and the free atom, and is negative where the atom binds. A barrier for hopping is the highest saddle on the lowest route that was found from the adatom's lowest site to a copy of it, less that site's energy. A structure counts as rearranged, and not as a site, if an atom of the slab has left its place, or if the adatom lies over 2 Å below where it would touch the slab from above (by covalent radii).", "doubts": ["Some of these results are doubtful; see the notes after them."], "energies_eV": {"barrier for hopping, in the easiest direction": {"r²SCAN+rVV10": 0.595, "rev-vdW-DF2": 0.536, "PBEsol": 0.688, "HSE06": 0.449}, "adsorption energy": {"r²SCAN+rVV10": -2.899, "rev-vdW-DF2": -2.58, "PBEsol": -3.264, "HSE06+D3(BJ)": -2.49}}, "agreement_between_methods": ["The barrier for hopping spans 0.239 eV among these 4 methods, or 42% of their mean size.", "The adsorption energy spans 0.774 eV among these 4 methods, or 28% of their mean size.", "They agree on the sign of each energy that more than one of them gives."], "rates_per_second": {"about": "At 25, 100, 250 and 400 °C, for crossing one copy of that saddle from the site that its barrier counts from, by transition-state theory with no tunnelling or recrossing. Every method takes r²SCAN+rVV10's prefactors, which treat the adatom alone, on a held slab, as a quantum harmonic oscillator. The prefactors haven't been checked against measurements, and an error of 0.1 eV in a barrier changes a rate 49-fold at 25 °C and 5.6-fold at 400 °C.", "hopping, in the easiest direction": {"prefactor": "3.3e12, 3.2e12, 3.2e12, 3.2e12 (from vibrations of 3.0, 6.0 and 6.0 THz at the site, and 4.2 and 7.7 THz across the saddle)", "r²SCAN+rVV10": "2.8e2, 3.0e4, 6.0e6, 1.1e8", "rev-vdW-DF2": "2.8e3, 1.9e5, 2.2e7, 3.1e8", "PBEsol": "7.6e0, 1.7e3, 7.6e5, 2.3e7", "HSE06": "8.4e4, 2.8e6, 1.5e8, 1.4e9", "fastest_over_slowest": "1.1e4, 1.7e3, 2.0e2, 62"}}, "routes_in_r²SCAN+rVV10": {"barrier for hopping, in the easiest direction": "Routes of this height span the whole plane. On the corrected potential one of them has 2 moves, of 2.2 and 2.2 Å, and advances by (-3.8, 0.0) Å."}, "sites_and_saddles_in_r²SCAN+rVV10": {"lowest site": {"place": "the site above a chalcogen of the lower plane", "nearest_neighbours_A": "3 Se at 2.30, 3 Hf at 2.89", "height_over_the_clean_slab's_outermost_atom_A": 0.31, "most_displaced_atom_of_the_slab": "Se, by 0.15 Å", "adatom's_Bader_charge_e": 0.28, "adatom's_Hirshfeld_moment_muB": 0.0, "cell's_moment_muB": 0.5, "atoms_around_the_adatom_A": "Cu 0.00 0.00 0.00; Se 0.00 2.29 -0.22; Se -1.99 -1.15 -0.22; Se 1.99 -1.15 -0.22; Hf 0.00 -2.22 -1.85; Hf -1.92 1.11 -1.85; Hf 1.92 1.11 -1.85; Se 0.00 0.00 -3.35"}, "saddle of the hop": {"energy_over_the_lowest_site_eV": 0.595, "place": "1.1 Å from the site above a chalcogen of the lower plane", "nearest_neighbours_A": "2 Se at 2.23, 1 Hf at 2.74", "height_over_the_clean_slab's_outermost_atom_A": 0.86, "most_displaced_atom_of_the_slab": "Se, by 0.22 Å", "adatom's_Bader_charge_e": 0.37, "adatom's_Hirshfeld_moment_muB": 0.0, "adatom's_rough_share_of_the_motion_along_the_path": 0.93, "atoms_around_the_adatom_A": "Cu 0.00 0.00 0.00; Se -1.02 -1.82 -0.79; Se 1.06 1.79 -0.79; Hf -1.00 0.58 -2.49; Se 2.80 -1.62 -0.82; Se -2.80 1.62 -0.86; Hf 0.96 -2.74 -2.42; Hf 2.86 0.54 -2.42; Se 0.93 -0.54 -3.91"}, "other site 1": {"energy_over_the_lowest_site_eV": 0.302, "place": "the site above Hf", "nearest_neighbours_A": "2 Se at 2.35, 1 Se at 2.36, 1 Hf at 2.63", "height_over_the_clean_slab's_outermost_atom_A": 0.83, "most_displaced_atom_of_the_slab": "Hf, by 0.25 Å", "adatom's_Bader_charge_e": 0.39, "adatom's_Hirshfeld_moment_muB": 0.0, "cell's_moment_muB": 0.5, "atoms_around_the_adatom_A": "Cu 0.00 0.00 0.00; Se 0.00 -2.20 -0.83; Se 1.91 1.10 -0.83; Se -1.91 1.10 -0.83; Hf 0.00 0.00 -2.63; Se 3.74 -2.16 -0.81; Se 0.00 4.32 -0.81; Se -3.74 -2.16 -0.81"}}, "clean_surface": {"band_edges_on_a_Γ_centred_3x3_mesh_from_the_vacuum_eV": {"r²SCAN+rVV10": [-5.9, -4.94], "HSE06+D3(BJ)": [-6.1, -4.78]}, "the_same_at_the_k_points_of_the_adatom's_runs,_which_can_miss_the_edges": {"r²SCAN+rVV10": [-5.9, -4.95], "HSE06+D3(BJ)": [-6.1, -4.78]}}, "free_atom": {"moment_muB": {"r²SCAN+rVV10": 1.0, "rev-vdW-DF2": 1.0, "PBEsol": 1.0, "HSE06+D3(BJ)": 1.0}}, "notes_on_the_results": {"doubts": ["In r²SCAN+rVV10 the lowest site, saddle of the hop and other site 1 have partly filled or nearly touching levels, so the energy and moment there may depend on the cell and the k-mesh, and no polaron was sought.", "For the lowest site and saddle of the hop, the program warned in HSE06+D3(BJ) of excitonic instability.", "For the lowest site and saddle of the hop, the program warned in HSE06+D3(BJ) that the state's uneven filling of the k-points may be an artefact of exact exchange.", "In HSE06+D3(BJ) the lowest site and saddle of the hop have partly filled or nearly touching levels, so the energy and moment there may depend on the cell and the k-mesh, and no polaron was sought."]}, "run_times": ["r²SCAN+rVV10 scan of a sheet's lattice constant in the DFT code (3 atoms): 20 s on 8 vCPUs (AMD EPYC).", "r²SCAN+rVV10 relaxation of a clean slab (48 atoms): 264 s on 16 vCPUs (AMD EPYC).", "search for sites and paths on the learned potential PET-MAD-S v1.6.0 (49 atoms): 71 s on 8 vCPUs (AMD EPYC).", "r²SCAN+rVV10 single points that steer the search in the DFT code, 3 runs (49 atoms): 13 to 15 s each on one H100.", "search for sites and paths on the learned potential PET-MAD-S v1.6.0, corrected to the DFT points so far, 3 runs (49 atoms): 70 to 177 s each on 8 vCPUs (AMD EPYC).", "r²SCAN+rVV10 points that settle a minimum, and its search for lower states, in the DFT code, 2 runs (49 atoms): 29 to 33 s each on one H100.", "r²SCAN+rVV10 points that settle a saddle, and its search for lower states, in the DFT code (49 atoms): 43 s on one H100.", "r²SCAN+rVV10 single point of a clean slab, with the search for lower states, in the DFT code (48 atoms): 236 s on 16 vCPUs (AMD EPYC).", "r²SCAN+rVV10 states of a free atom in the DFT code (1 atoms): 31 s on 8 vCPUs (AMD EPYC).", "r²SCAN+rVV10 single point of a clean slab, for its band edges, in the DFT code (48 atoms): 9 s on one H200.", "r²SCAN+rVV10 single points for the adatom's vibrations in the DFT code, 2 runs (49 atoms): 19 to 28 s each on one H100.", "rev-vdW-DF2 scan of a sheet's lattice constant in the DFT code (3 atoms): 25 s on 8 vCPUs (AMD EPYC).", "rev-vdW-DF2 relaxation of a clean slab, 2 runs (48 atoms): 17 to 152 s each on 16 vCPUs (AMD EPYC).", "rev-vdW-DF2 single point of a clean slab, with the search for lower states, in the DFT code (48 atoms): 123 s on 16 vCPUs (AMD EPYC).", "rev-vdW-DF2 states of a free atom in the DFT code (1 atoms): 23 s on 8 vCPUs (AMD EPYC).", "rev-vdW-DF2 points that settle a minimum, and its search for lower states, in the DFT code (49 atoms): 47 s on one H100.", "rev-vdW-DF2 points that settle a saddle, and its search for lower states, in the DFT code (49 atoms): 28 s on one H100.", "PBEsol scan of a sheet's lattice constant in the DFT code (3 atoms): 18 s on 8 vCPUs (AMD EPYC).", "PBEsol relaxation of a clean slab, 2 runs (48 atoms): 10 to 121 s each on 16 vCPUs (AMD EPYC).", "PBEsol single point of a clean slab, with the search for lower states, in the DFT code (48 atoms): 105 s on 16 vCPUs (AMD EPYC).", "PBEsol states of a free atom in the DFT code (1 atoms): 11 s on 8 vCPUs (AMD EPYC).", "PBEsol points that settle a minimum, and its search for lower states, in the DFT code (49 atoms): 35 s on one H100.", "PBEsol points that settle a saddle, and its search for lower states, in the DFT code (49 atoms): 45 s on one H100.", "HSE06+D3(BJ) single point of a clean slab, with the search for lower states, in the DFT code (48 atoms): 45 s on one H200.", "HSE06+D3(BJ) states of a free atom in the DFT code (1 atoms): 22 s on 8 vCPUs (AMD EPYC).", "HSE06+D3(BJ) single point of a clean slab, for its band edges, in the DFT code (48 atoms): 15 s on one H200.", "HSE06+D3(BJ) single points, with the search for lower states, in the DFT code (49 atoms): 174 s on one H100."]}